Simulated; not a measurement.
{"formula": "Mg4RhPtIn2", "space_group": "P-6m2", "property": "relaxed structure and formation energy", "method": {"name": "r²SCAN", "program": "dft", "known_error": "On alloys and other crystals with few anions or none in our tests, it missed measured formation enthalpies by 0.05 eV per atom and volumes by 1.5% on average. Its competing phases and elements may have used any of our builds. Put on one zero, their energies agreed within 0.13 meV per atom in nine of ten, but about one magnetic run in fifty ended in another state."}, "notes": ["A learned potential took the relaxation's first steps, and DFT finished it. No distortion of lower symmetry was looked for, except any that an order of spins or orbitals brings, so the crystal may be unstable against one.", "The values with spin–orbit coupling rest on a further run, with no atom moved. All the others leave it out.", "The hull is built from a list of measured and predicted phases of these elements, in the same method. Most of those were relaxed by a learned potential and then loosely by DFT, which in a few left the potential's cell as it was.", "In our tests the cohesive energies of 22 transition metals missed by 0.4 eV per atom on average, and a compound carries its elements' errors in proportion.", "The states at the Fermi level are averaged over about 0.1 eV.", "A label such as Mg1 counts that element's sites, in the structure's order.", "The formation energy is relative to hcp Mg, fcc Rh, fcc Pt and tetragonal In.", "Our list of phases has no other structure of this formula, so none was compared."], "structure": {"cell": {"a": 4.625, "c": 8.39}, "sites": [["Mg", "2g", 0, 0, 0.325], ["Mg", "2h", "1/3", "2/3", 0.1708], ["Rh", "1a", 0, 0, 0], ["Pt", "1d", "1/3", "2/3", 0.5], ["In", "1e", "2/3", "1/3", 0], ["In", "1f", "2/3", "1/3", 0.5]], "relaxed_in": "r²SCAN", "before_relaxation": {"source": "a calculated one from the Open Quantum Materials Database", "space_group": "P-6m2", "cell": {"a": 4.666, "c": 8.395}, "sites": [["Mg", "2g", 0, 0, 0.3241], ["Mg", "2h", "1/3", "2/3", 0.1707], ["Rh", "1a", 0, 0, 0], ["Pt", "1d", "1/3", "2/3", 0.5], ["In", "1e", "2/3", "1/3", 0], ["In", "1f", "2/3", "1/3", 0.5]]}}, "values": {"formation_energy_eV_per_atom": -0.507, "energy_above_hull_meV_per_atom": 23, "cohesive_energy_eV_per_atom": 3.35, "band_gap_eV": 0.0, "states_at_fermi_level_per_eV_per_atom": 0.47, "unenhanced_sommerfeld_coefficient_mJ_per_K2_per_mol_of_atoms": 1.11, "density_g_per_cm3": 6.68, "volume_Å3_per_atom": 19.43, "magnetic_order": "none", "formation_energy_with_spin_orbit_eV_per_atom": -0.501, "band_gap_with_spin_orbit_eV": 0.0, "states_at_fermi_level_with_spin_orbit_per_eV_per_atom": 0.48, "dimensions_of_bonding": 3, "is_polar": false, "nearest_neighbours_Å": {"Pt–In": 2.67, "Rh–In": 2.67, "Mg–Rh": 2.73, "Mg–Pt": 2.76}, "neighbours": {"Mg1": "1 Rh at 2.73 Å, 4 Mg (1 at 2.94 and 3 at 2.97 Å), 3 Pt at 3.05 Å and 3 In at 3.05 Å", "Mg2": "1 Pt at 2.76 Å, 4 Mg (1 at 2.87 and 3 at 2.97 Å), 3 Rh at 3.03 Å and 3 In at 3.03 Å", "Rh": "3 In at 2.67 Å and 8 Mg (2 at 2.73 and 6 at 3.03 Å)", "Pt": "3 In at 2.67 Å and 8 Mg (2 at 2.76 and 6 at 3.05 Å)", "In1": "3 Rh at 2.67 Å and 6 Mg at 3.03 Å", "In2": "3 Pt at 2.67 Å and 6 Mg at 3.05 Å"}, "lowest_mixture_of_other_formulas": [{"formula": "Mg2PtIn", "space_group": "P3m1", "share_of_atoms": 0.5, "formation_energy_eV_per_atom": -0.631, "structure_is_from": "our own calculations"}, {"formula": "Mg3RhIn", "space_group": "Cmcm", "share_of_atoms": 0.312, "formation_energy_eV_per_atom": -0.377, "structure_is_by_analogy": true}, {"formula": "MgRhIn", "space_group": "P4_2/mmc", "share_of_atoms": 0.188, "formation_energy_eV_per_atom": -0.513, "structure_is_from": "Alexandria"}], "energy_above_that_mixture_meV_per_atom": 23}, "notes_on_the_results": {"notes": ["No lower state came from starting with parallel or opposed spins."]}, "run_times": {"relaxation_and_ground_state": ["The learned potential PET-MAD, first guess at the structure, which DFT may not use (8 atoms): 11 s on 4 vCPUs (AMD EPYC).", "r²SCAN single point, 7 runs (8 atoms): from 9 s (320 k-points, light settings) to 15 s (726 k-points) on 4 vCPUs (AMD EPYC), summing to 79 s.", "r²SCAN single point, 3 runs (16 atoms, spin-polarised, light settings): from 13 s (192 k-points) to 28 s (256 k-points) on 16 vCPUs (AMD EPYC), summing to 59 s.", "r²SCAN relaxation (8 atoms, 320 k-points, 5 steps): 17 s on 4 vCPUs (AMD EPYC).", "r²SCAN relaxation (8 atoms, 726 k-points, 5 steps): 11 s on 16 vCPUs (AMD EPYC).", "r²SCAN single point with band energies (8 atoms, 405 k-points, bands at 128 k-points): 28 s on 4 vCPUs (AMD EPYC).", "r²SCAN single point with density of states (8 atoms, 196 k-points, 1,568-point k-mesh for the density of states): 21 s on 4 vCPUs (AMD EPYC).", "r²SCAN+SOC single point with density of states (8 atoms, 196 k-points, 1,568-point k-mesh for the density of states): 21 s on 16 vCPUs (AMD EPYC).", "Together these used 35 vCPU-minutes."]}}